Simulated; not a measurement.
{"formula": "Y2MoO6", "space_group": "I4_1/acd", "property": "band gap", "method": {"name": "HSE06, without phonons or spin–orbit coupling, but for the values that name the coupling", "program": "dft", "known_error": "In our tests on 25 oxides of early transition metals to which it gave 2 to 4 eV, HSE06 missed the measured gap, mostly an edge of absorption, by 0.4 eV on average, and was usually too wide."}, "notes": ["Coordinates of k are in the reciprocal axes of the conventional cell."], "caution": "The crystal's structure or ground state is in some doubt; see the notes after the results.", "structure": {"origin_choice": 2, "cell": {"a": 5.474, "c": 30.93}, "sites": [["Y", "16d", 0, 0.25, 0.0366], ["Mo", "8a", 0, 0.25, 0.375], ["O", "16e", 0.2424, 0, 0.25], ["O", "32g", 0.1738, 0.0716, 0.8377]], "relaxed_in": "r²SCAN", "starting_structure": "a guess, made by putting other elements into another crystal's structure, and relaxing or resizing it with learned potentials"}, "values": {"band_gap_eV": 3.68, "gap_type": "indirect", "valence_top_at": "zone-boundary point k = (0.5, 0, 0.5)", "conduction_bottom_at": "Γ", "least_direct_gap_eV": 3.8, "least_direct_gap_at": "Γ", "band_gap_with_spin_orbit_eV": 3.68}, "ground_state": {"method": "r²SCAN", "program": "dft", "energy_above_hull_meV_per_atom": 18, "band_gap_eV": 2.72, "magnetic_order": "none"}, "notes_on_the_results": {"notes": ["Spin–orbit coupling doesn't change the gap in r²SCAN on this structure, and so is taken not to change HSE06's.", "The remaining notes are on the crystal's structure and ground state.", "The crystal lies 18 meV per atom above another structure of this formula, a measured one (COD 1533443) in space group C2/c."]}, "run_times": {"this_property": ["HSE06 single point with band energies (36 atoms, 25 k-points, bands at 6 k-points): 70 s on 16 vCPUs (AMD EPYC).", "r²SCAN+SOC single point with band energies (36 atoms, 25 k-points, with a search for the band edges over many further k-points): 25 s on 16 vCPUs (AMD EPYC).", "Together these used 25 vCPU-minutes.", "Of these, the runs added for a study of the band edges with spin–orbit coupling (methods run: r²SCAN+SOC) used 6.7 vCPU-minutes.", "A calculation may also rest on runs that weren't added for it."]}}